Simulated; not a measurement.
{"formula": "C13H18ClNO", "space_group": "P-1", "property": "relaxed structure and formation energy", "method": {"name": "r²SCAN+rVV10", "program": "dft", "known_error": "On molecular and organic crystals with hydrogen in our tests, none with a Hubbard U, it put 14 formation energies 0.1 eV per atom below their measured enthalpies, and made volumes 5% too small, on average. Its competing phases and elements may have used any of our builds. Put on one zero, their energies agreed within 0.13 meV per atom in nine of ten, but about one magnetic run in fifty ended in another state."}, "notes": ["The hull is built from a list of measured and predicted phases of these elements, in the same method. Most of those were relaxed by a learned potential and then loosely by DFT, which in a few left the potential's cell as it was.", "The formation energy leaves out zero-point energy, which matters with so much hydrogen.", "The cohesive energy is relative to free atoms, and not to free molecules.", "An organic compound can lie far above the hull and still keep, since its bonds change only over high barriers.", "The groups are judged by their atoms' distances, and leave out bonds to metals.", "A label such as C1 counts that element's sites, in the structure's order.", "The formation energy is relative to graphite, H₂ molecules, O₂ molecules, N₂ molecules and Cl₂ molecules.", "Our list of phases has no other structure of this formula, so none was compared.", "In a crystal of molecules, the gap in r²SCAN+rVV10 was typically 35 to 45% narrower than by G₀W₀ in our tests."], "structure": {"cell": {"a": 6.58, "b": 9.114, "c": 9.996, "alpha": 94.1, "beta": 97.48, "gamma": 93.25}, "sites": [["C", "2i", 0.0523, 0.0448, 0.2514], ["C", "2i", 0.0654, 0.3287, 0.9791], ["C", "2i", 0.109, 0.2808, 0.7356], ["C", "2i", 0.1274, 0.4159, 0.6796], ["C", "2i", 0.1733, 0.0014, 0.7388], ["C", "2i", 0.1971, 0.1543, 0.6853], ["C", "2i", 0.2387, 0.4315, 0.5724], ["C", "2i", 0.252, 0.8825, 0.6453], ["C", "2i", 0.2985, -0.0014, 0.8792], ["C", "2i", 0.2946, 0.3673, 0.0072], ["C", "2i", 0.3136, 0.1764, 0.58], ["C", "2i", 0.3343, 0.3107, 0.5239], ["C", "2i", 0.3839, 0.344, 0.1514], ["H", "2i", 0.0644, 0.1625, 0.2381], ["H", "2i", 0.0541, 0.5081, 0.7234], ["H", "2i", 0.1073, 0.9872, 0.1653], ["H", "2i", 0.1528, 0.0247, 0.3431], ["H", "2i", 0.2414, 0.0724, 0.9545], ["H", "2i", 0.1719, 0.877, 0.5418], ["H", "2i", 0.2506, 0.5361, 0.5278], ["H", "2i", 0.2251, 0.7759, 0.6855], ["H", "2i", 0.2863, 0.8871, 0.9123], ["H", "2i", 0.3011, 0.4028, 0.2238], ["H", "2i", 0.3099, 0.4843, 0.9889], ["H", "2i", 0.3762, 0.2272, 0.1694], ["H", "2i", 0.3764, 0.3084, 0.9343], ["H", "2i", 0.3898, 0.0849, 0.5388], ["H", "2i", 0.424, 0.3196, 0.4409], ["H", "2i", 0.4604, 0.0307, 0.8769], ["H", "2i", 0.4171, 0.8994, 0.6426], ["H", "2i", 0.4551, 0.6152, 0.8302], ["O", "2i", 0.049, 0.6564, 0.9348], ["N", "2i", 0.006, 0.7231, 0.1524], ["Cl", "2i", 0.2702, 0.7297, 0.1985]], "relaxed_in": "r²SCAN+rVV10", "before_relaxation": {"source": "a measured one from the Crystallography Open Database", "space_group": "P-1", "cell": {"a": 6.666, "b": 9.428, "c": 10.212, "alpha": 93.58, "beta": 96.36, "gamma": 93.08}, "sites": [["C", "2i", 0.0415, 0.0414, 0.2649], ["C", "2i", 0.0642, 0.3267, 0.9802], ["C", "2i", 0.1118, 0.2806, 0.7417], ["C", "2i", 0.1269, 0.4131, 0.6898], ["C", "2i", 0.1815, 0.0105, 0.7401], ["C", "2i", 0.202, 0.1611, 0.6899], ["C", "2i", 0.2367, 0.4325, 0.5841], ["C", "2i", 0.2821, 0.9014, 0.6541], ["C", "2i", 0.284, 0.0062, 0.8817], ["C", "2i", 0.2898, 0.3644, 0.0061], ["C", "2i", 0.316, 0.1872, 0.5857], ["C", "2i", 0.3327, 0.3191, 0.5332], ["C", "2i", 0.3736, 0.3458, 0.1481], ["H", "2i", 0.0506, 0.1424, 0.2473], ["H", "2i", 0.0616, 0.4906, 0.7268], ["H", "2i", 0.1049, 0.9861, 0.198], ["H", "2i", 0.1115, 0.0289, 0.3526], ["H", "2i", 0.2135, 0.0657, 0.9417], ["H", "2i", 0.222, 0.9017, 0.5621], ["H", "2i", 0.2457, 0.5224, 0.5473], ["H", "2i", 0.2608, 0.8063, 0.6856], ["H", "2i", 0.2785, 0.9079, 0.9077], ["H", "2i", 0.2983, 0.4016, 0.2081], ["H", "2i", 0.3171, 0.4645, 0.986], ["H", "2i", 0.3597, 0.2449, 0.1658], ["H", "2i", 0.3607, 0.3031, 0.9462], ["H", "2i", 0.385, 0.1113, 0.5494], ["H", "2i", 0.4107, 0.3312, 0.4619], ["H", "2i", 0.4254, 0.0423, 0.8862], ["H", "2i", 0.4274, 0.9269, 0.6599], ["H", "2i", 0.4832, 0.6213, 0.8379], ["O", "2i", 0.0505, 0.6575, 0.9361], ["N", "2i", 0.0036, 0.7285, 0.1467], ["Cl", "2i", 0.2617, 0.7324, 0.1893]]}}, "values": {"formation_energy_eV_per_atom": -0.138, "energy_above_hull_meV_per_atom": 194, "cohesive_energy_eV_per_atom": 4.59, "band_gap_eV": 3.62, "gap_is_direct": false, "least_direct_gap_eV": 3.64, "density_g_per_cm3": 1.35, "volume_Å3_per_atom": 8.7, "magnetic_order": "none", "covalent_groups_of_non_metals_per_formula_unit": {"C13H18ClNO": 1}, "dimensions_of_bonding": 0, "is_polar": false, "nearest_neighbours_Å": {"C–H": 1.08, "C–O": 1.22, "C–N": 1.38, "C–C": 1.39, "N–Cl": 1.74}, "neighbours": {"C1, C8, C9 and C13": "3 H at 1.09 Å and 1 C at 1.52 to 1.54 Å", "C2": "1 O at 1.22 Å, 1 N at 1.38 Å and 1 C at 1.51 Å", "C3": "2 C at 1.39 and 1.41 Å and 1 N at 1.43 Å", "C4, C7, C11 and C12": "1 H at 1.08 to 1.09 Å and 2 C at 1.39 to 1.40 Å (C–C–C 119 to 123°)", "C5": "4 C at 1.54 Å", "C6": "3 C (1 at 1.40, 1 at 1.41 and 1 at 1.54 Å)", "C10": "2 H at 1.09 and 1.10 Å (107° apart) and 2 C at 1.51 and 1.52 Å (C–C–C 113°)", "H1, H2, H3, H4, H5, H6, H7, H8, H9, H10, H11, H12, H13, H14, H15, H16, H17 and H18": "1 C at 1.08 to 1.10 Å", "O": "1 C at 1.22 Å", "N": "2 C at 1.38 and 1.43 Å (126° apart) and 1 Cl at 1.74 Å", "Cl": "1 N at 1.74 Å"}, "lowest_mixture_of_other_formulas": [{"formula": "CH4", "space_group": "I-43m", "share_of_atoms": 0.441, "formation_energy_eV_per_atom": -0.258, "structure_is_from": "the Materials Project"}, {"formula": "C", "share_of_atoms": 0.294}, {"formula": "NH4Cl", "space_group": "P-43m", "share_of_atoms": 0.176, "formation_energy_eV_per_atom": -0.706, "structure_is_from": "the Materials Project"}, {"formula": "H2O", "space_group": "R-3", "share_of_atoms": 0.088, "formation_energy_eV_per_atom": -1.067, "structure_is_from": "the Materials Project"}], "energy_above_that_mixture_meV_per_atom": 194}, "measured": ["Measured at 150 K: a = 6.666 Å, b = 9.428 Å, c = 10.212 Å, α = 93.58°, β = 96.36° and γ = 93.08° (Campbell et al., Chemical communications (Cambridge, England), 2024; COD 7132818). The relaxed volume is 6.9% smaller. In the measured cell, the relaxed fractional coordinates put every atom but H within 0.27 Å of its measured place, and every H within 0.43 Å. A measured place of H is often rough, above all where it was found with X-rays, which hardly see H and put it too near the atom that it is bonded to."], "notes_on_the_results": {"notes": ["DFT reaches this structure both by itself and after a learned potential has taken the relaxation's first steps. No distortion of lower symmetry was looked for, except any that an order of spins or orbitals brings, so the crystal may be unstable against one.", "Its volume ends 7% smaller than in the measured structure from which it began. The calculation leaves out thermal and zero-point expansion.", "The strongest bonds, judged by their lengths, form separate C₁₃H₁₈ONCl groups, and the shortest contact between those is H–H at 2.31 Å. Between atoms other than H it is C–O at 3.06 Å.", "No moments survive from a start with parallel spins.", "The band gap is indirect, from a point near k = (−0.2, 0.4, 0.47) to the zone-boundary point k = (0, 0.5, −0.5). At their nearest, the two edges' k-points lie 0.21 Å⁻¹ apart. The least direct gap lies at the zone-boundary point k = (0, 0.5, −0.5). Here k is in the reciprocal axes of the conventional cell."]}, "run_times": {"relaxation_and_ground_state": ["The learned potential PET-MAD, first guess at the structure, which DFT may not use (68 atoms): 40 s on 4 vCPUs (AMD EPYC).", "r²SCAN+rVV10 single point, 2 runs (68 atoms, 18 k-points, spin-polarised): 21 s each on 16 vCPUs (Intel Xeon).", "r²SCAN+rVV10 relaxation, 4 runs (68 atoms): from 18 s (72 k-points, 2 steps) to 60 s (18 k-points, 14 steps) on 16 vCPUs, summing to 2.2 min.", "r²SCAN+rVV10 single point with band energies, 2 runs (68 atoms, 18 k-points): 18 s (bands at 22 k-points) and 33 s (bands at 86 k-points) on 16 vCPUs (Intel Xeon).", "Together these used 63 vCPU-minutes."]}}